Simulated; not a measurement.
{"formula": "ReAl12", "space_group": "Im-3", "property": "orbital make-up of the electronic states", "method": {"name": "r²SCAN, with Löwdin's projections of the states", "program": "our DFT code", "known_error": "In our tests on 61 crystals, our DFT code and VASP agreed within 0.05 eV on a centre and 1 point on a share nine times in ten, but another choice of orbitals often changes a share by 10 to 60% of itself, and typically moves a centre by 0.1 eV, or by 0.3 for an early metal's d and 0.7 for a metal's p."}, "notes": ["Our DFT code projects the states on free atoms' orbitals, made orthogonal by Löwdin's method, and our own script averages over energy, so counts and shares are approximate.", "A shell's centre is the mean energy of the middle 80% of its filled states, over all its element's atoms, and its marks are the means around their 10% and 90% points. Its count includes its share of the bonds, so a formally empty shell has one too.", "Energies are from the Fermi level, and states are counted down to −12 eV, or −17 for Al 3p. A shell may have gaps between its marks, so its centre is a mean and needn't be a level. Weight in a distant band can pull a mark far out, and the centre too.", "Densities of states are of both spins, and are converged to about 5%, except beside narrow peaks and in dips. Those at the Fermi level are averaged over about 0.1 eV, so beside a steep edge they take in its tail.", "The rest of the states lies in shells that aren't named, such as most elements' outer s, or in no orbital, as between the atoms. Most metals' empty p shells aren't projected on, so their neighbours' counts and shares take in part of that weight.", "These states are calculated without spin–orbit coupling, which would split Re 5d."], "structure": {"cell": {"a": 7.481}, "sites": [["Re", "2a", 0, 0, 0], ["Al", "24g", 0, 0.1876, 0.308]], "relaxed_in": "r²SCAN", "starting_structure": "a calculated one from the Materials Project"}, "values": {"filled_shells": {"Re 5d": {"electrons_per_atom": 6.5, "centre_eV": -2.86, "lower_mark_eV": -5.5, "upper_mark_eV": -1.0}, "Al 3p": {"electrons_per_atom": 2.1, "centre_eV": -4.18, "lower_mark_eV": -8.7, "upper_mark_eV": -0.9}}, "states_at_the_fermi_level_per_eV_per_atom": 0.19, "mean_states_per_eV_per_atom_in_ranges_from_the_fermi_level": {"−1.5 to 0 eV": 0.38, "−0.3 to 0 eV": 0.24, "0 to 0.3 eV": 0.19, "0 to 1.5 eV": 0.34}, "shares_at_the_fermi_level_percent": {"Al 3p": 65, "Re 5d": 11, "the rest": 24}, "states_at_the_fermi_level_per_eV_per_atom_of_its_element": {"Re 5d": 0.28, "Al 3p": 0.13}}, "ground_state": {"method": "r²SCAN", "program": "our DFT code", "energy_above_hull_meV_per_atom": 0, "magnetic_order": "none"}, "notes_on_the_results": {"notes": ["Within 1.5 eV of the Fermi level the density of states, per eV and atom and averaged over about 0.1 eV, is highest (0.58) at −0.85 eV. Within 1.5 eV of the Fermi level it is lowest (0.17) at +0.10 eV."]}, "run_times": {"this_property": ["Our DFT code, r²SCAN single point with density of states (13 atoms, 7×7×7 k-mesh, 13×13×13 k-mesh for the density of states): 7 s on 16 vCPUs (AMD EPYC)."]}}